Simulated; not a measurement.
{"formula": "Th6Mn23", "space_group": "Fm-3m", "property": "magnetic moments under pressure", "method": {"name": "r²SCAN, from cells of slightly less and more volume with the shape and atoms relaxed, at 0 K", "program": "dft", "known_error": "In our tests of r²SCAN on three strongly magnetic metals, the net moment's fall with pressure was within 12% of the measured one in two of them, but three times too small in YFe₂, and in 29 crystals whose d ln m/d ln V was 1 or more, another meta-GGA found no magnetic order in half, and typically differed by a factor of two in the rest."}, "notes": ["r²SCAN can give V, Cr or Mn moments that are too large, or that the real metal lacks, and may then make it far too soft. In one test, on ten metals in which a third or more of the atoms were of those elements and had at least 1 μB, three bulk moduli were 24 to 43% below the measured ones, and the rest within 18%.", "The values leave out spin–orbit coupling.", "The remaining notes are on the crystal's structure and ground state.", "r²SCAN can give a metal moments that are too large, or that the real one lacks, and can choose the wrong order.", "r²SCAN's large moments on Mn made several metals' volumes over 5% too large in our tests."], "caution": "The crystal's structure or ground state is in some doubt; see the notes after the results.", "structure": {"cell": {"a": 12.859}, "sites": [["Th", "24e", 0.3, 0, 0], ["Mn", "4a", 0, 0, 0], ["Mn", "24d", 0, 0.25, 0.25], ["Mn", "32f", 0.1202, 0.1202, 0.1202], ["Mn", "32f", 0.3226, 0.3226, 0.3226]], "relaxed_in": "r²SCAN", "starting_structure": "a measured one from the Crystallography Open Database"}, "values": {"log_moment_slope_with_log_volume": 0.74, "hydrostatic_bulk_modulus_GPa": 68.2}, "ground_state": {"method": "r²SCAN", "program": "dft", "energy_above_hull_meV_per_atom": 0, "magnetic_order": "ferrimagnetic"}, "notes_on_the_results": {"notes": ["With 2% less and more volume (steps of 0.02 in ln V), and the shape and atoms relaxed, in the same magnetic order, the pressure changes by +1.40 and −1.33 GPa, which is a bulk modulus of 68.2 GPa.", "The integral of the spin density's size, which is 3.19 μB per atom, changes by −1.52% when squeezed and by +1.43% when stretched, so d ln m/d ln V is 0.74. The net moment changes by −0.180 and +0.104 μB per formula unit.", "The remaining notes are on the crystal's structure and ground state.", "Its volume ends 8% larger than in the measured structure from which it began, which is beyond the usual error."]}, "run_times": {"this_property": ["r²SCAN relaxation in a fixed cell, 3 runs (29 atoms, 6×6×6 k-mesh, spin-polarised): from 59 s (3 steps) to 74 s (4 steps) on 16 vCPUs (AMD EPYC), summing to 3.2 min."]}}